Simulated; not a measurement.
{"step": "NO* → N* + O*", "face": "HfN(100)", "about": "Part of a network of reactions for the thermal atomic layer deposition of HfN on itself. The slab was cut from the crystal at rev-vdW-DF2's lattice (a = 4.529 Å), and is 6.9 Å thick, with its lowest 50% of atoms held and Hf and N outermost. In rev-vdW-DF2 it had the lowest surface energy of 6 endings with the film's own formula, of 6 low-index faces that aren't polar, each in its smallest cell. In rev-vdW-DF2's tests of this slab with Cl, CO and an adatom, a finer k-mesh than the energies' moved an energy of adsorption by up to 0.02 eV (1.1%), a wider cell (where the site was the same) by 0.01 eV (0.6%), and more held layers by 0.07 eV (3.0%), where the percentages are of those energies' mean size. Its low work function can bring the program's warning of density in the vacuum, but 7.5 Å more vacuum moved the energies of NH₃, NH₂ and Br by at most 0.001 eV (0.1% of their binding). Vibrations are taken on a rigid slab, so by the reduced mass the stretch of a bond to one of its N, other than H's, can be a quarter or more too low.", "method": "Plane-wave PAW DFT in our DFT code. rev-vdW-DF2 made the structures and vibrations, from starts that learned potentials proposed, and r²SCAN+rVV10, optB88-vdW and RPBE are single points on those structures. optB88-vdW is close kin to rev-vdW-DF2, so their agreement shows little, and RPBE has no dispersion, so it binds large fragments too weakly. A star marks what is adsorbed. Each fragment is alone in its cell on a clean face, where a film that grows is crowded and rough. Energies are electronic, with no zero-point energy unless they say so. The slab is Hf40N40, with its lowest 40 atoms held, in a cell of 1.03 nm² by 22.5 Å, with a dipole correction. Its k-mesh is 2×2 shifted for structures and 3×3 for energies, which are extrapolated from a Gaussian smearing of 0.2 eV. Each energy had a search for lower electronic states. rev-vdW-DF2's also tested for a magnet, and the other methods have spin only where it found one. Wavenumbers are with the slab held still, so by the reduced mass the stretch of a bond to one of its atoms is too low, by up to about half where that atom is much the lighter. Reactants and products are each at their lowest found, and apart, from runs that aren't among those timed here. Atoms count as bonded within 1.22 times the sum of their covalent radii plus 0.1 Å, and hollows of different stacking aren't told apart.", "search": "The learned potential PET-MAD began 18 scans and 40 guesses with the bonds half made, and refined the lowest, which it also tried at 24 other places. DFT tried 1 of the lowest paths, and a lower one may exist. Moves between sites and conformers are taken to be faster than the step. One calculator jumped between all these structures, which is the likely cause of any warning on its trajectory's energy.", "known_errors": ["Against 15 barriers of small molecules on Ru, Rh, Ir and NiAl, derived from measurements (three are those of functionals that match molecular beams, one of them RPBE), the mean absolute error was 0.41 eV (46% of the mean size) in rev-vdW-DF2, 0.50 (55%) in r²SCAN+rVV10, 0.35 (39%) in optB88-vdW and 0.16 (18%) in RPBE. On average rev-vdW-DF2 put the 7 from the gas 0.56 eV (77%) too low, the 5 splittings on the surface 0.29 eV (31%) too low and the 3 recombinations 0.28 eV (22%) too high. In rev-vdW-DF2, 29 differences between them of over 0.2 eV (0.87 on average) were 58% off, and 86% had the right sign. So rev-vdW-DF2 missed our pass mark (0.2 eV and 25%, with differences under 50% off and 85% right in sign). RPBE met it. Trends between faces are barely tested. No measured case had a halogen, a precursor or a large ligand, or was on Mo or a silicide.", "A random 162 steps were searched again on PET-MAD alone, about three times as hard and from another seed. In rev-vdW-DF2 its top was over 0.1 eV lower (about 14% of a typical barrier) in 24, and that much higher in 11. Only 10 of the lower ones were converged saddles that lead to the products, and those were at most 0.5 eV lower.", "As a test of the program alone, VASP made r²SCAN+rVV10 single points on the same structures for 1099 steps of smaller fragments without spin. Its barriers differed from our DFT code's by a mean 0.004 eV (0.6% of their mean size), and by at most 0.03."], "outcome": "On the lowest proposed path DFT couldn't converge this step's saddle, so the barrier is only an estimate, which may be too high or too low. The top is no stationary point: DFT relaxed it with its reacting coordinates held where PET-MAD's path was highest, and with springs on any other bond within the adsorbate that was about to part. ", "reaction_energy_eV": {"rev-vdW-DF2": -1.18, "r²SCAN+rVV10": -1.56, "optB88-vdW": -1.41, "RPBE": -1.44, "range": "0.38 eV, 27% of their mean size (0.38 eV without RPBE)", "signs": "agree"}, "in_rev-vdW-DF2": {"apart": {"NO*": "N to 2 Hf; O to 1 Hf", "N*": "N to 2 Hf", "O*": "O to 1 Hf"}, "at_the_top": {"bonds_to_the_slab_Å": {"N1–Hf(s)": [2.1, 2.14], "O2–Hf(s)": [2.06]}, "own_bonds_Å": {"N1–O2": 1.46}, "bader_charge_e": -1.52, "bader_charges_e": {"N1": -0.77, "O2": -0.75}, "work_function_eV": {"clean": 2.87, "with_it": 3.58}, "d_band_centre_of_the_bonded_atoms_when_clean_eV": 1.44, "largest_move_of_a_slab_atom_Å": 0.37, "wavenumbers_cm-1": "175 243 328 452 548 784", "structure_Å": "N1 0.00 0.00 1.67; O2 1.23 -0.74 1.94; Hf(s) -0.54 1.38 0.13; Hf(s) 0.35 -1.48 0.23"}}, "run_times": ["a search for a fragment's poses with the learned potential PET-MAD (82 atoms): 272 s on 16 vCPUs (Intel Xeon).", "a search for a step's saddles with the learned potential PET-MAD (82 atoms): 1,109 s on 16 vCPUs (AMD EPYC).", "rev-vdW-DF2 search for a saddle and its ends in our DFT code, with the learned potential PET-MAD choosing the steps (82 atoms): 2,942 s on 16 vCPUs (AMD EPYC).", "rev-vdW-DF2 relaxation of a slab in our DFT code (80 atoms): 41 s on 16 vCPUs (AMD EPYC).", "rev-vdW-DF2 single point on a slab in our DFT code, with a search for lower electronic states, 3 runs (80 to 82 atoms): 29 to 457 s each on 16 vCPUs (AMD EPYC).", "r²SCAN+rVV10 single point on a slab in our DFT code, with a search for lower electronic states, 2 runs (80 to 82 atoms): 399 to 522 s each on 16 vCPUs (Intel Xeon).", "optB88-vdW single point on a slab in our DFT code, with a search for lower electronic states, 2 runs (80 to 82 atoms): 89 to 164 s each on 16 vCPUs (Intel Xeon).", "RPBE single point on a slab in our DFT code, with a search for lower electronic states, 2 runs (80 to 82 atoms): 51 to 52 s each on 16 vCPUs (AMD EPYC).", "rev-vdW-DF2 force constants of an adsorbate by finite differences in our DFT code (82 atoms): 655 s on 16 vCPUs (Intel Xeon)."]}